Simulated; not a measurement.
{"formula": "BaPd4Ag8", "space_group": "I4/mmm", "property": "optical response and colour of a metal", "method": {"name": "r²SCAN", "program": "dft", "known_error": "In our tests on 21 metals, its reflectance near 633 nm missed the measured one by 4 percentage points in the median, but by 19 to 28 in copper, TiN and AuAl₂, and in an earlier test by 38 in VN."}, "notes": ["The spectrum is that of independent particles, without local fields or spin–orbit coupling. The free electrons' damping isn't calculated, but taken as 0.1 eV. The transitions between bands are smeared by 0.1 eV, and their lifetimes, which would smooth peaks and dips, are left out.", "A reflectance is a flat surface's at normal incidence, and the colour is that of its mirror reflection in daylight. They and ε are means over polarisations. The film is free-standing and has that mean ε, and the sunlight is AM1.5G. The sphere is far smaller than the wavelength, and a value for a range is a mean over photon energy.", "r²SCAN puts the filled d bands of Ag too high, so any transitions from them begin too low, in a true metal by some tenths of an eV.", "The lowest plasmon is taken as the first energy at which ε₁ rises through zero with an ε₂ under 2, or under 5 if that zero is sharp."], "values": {"unscreened_plasma_energy_of_free_electrons_eV": 4.76, "least_unscreened_plasma_energy_over_polarisations_eV": 4.68, "polarisation_of_plasmon_and_onset": "none, as they are those of the mean ε", "lowest_plasmon_eV": null, "interband_onset_eV": null, "reflectance_percent": {"450 nm": 48, "550 nm": 51, "633 nm": 57, "650 nm": 58}, "permittivity_at_633_nm": {"ε1": -5.5, "ε2": 11}, "interband_ε2": {"0.5 eV": 40, "0.75 eV": 49, "1 eV": 43, "1.25 eV": 22, "1.5 eV": 14, "2 eV": 11, "3 eV": 8.3, "5 eV": 4.0}, "plasmonic_quality_−ε1/ε2_at_633_nm": 0.49, "colour_CIELAB": {"L*": 77, "a*": 3, "b*": 4, "C*": 5}, "sunlight_absorbed_by_an_opaque_piece_percent": 37, "daylight_through_a_10_nm_film_percent": 38, "width_of_hyperbolic_range_eV": 0.0, "absorption_of_a_small_sphere_in_water_um2_per_um3": {"400 to 700 nm": 26, "700 to 1350 nm": 5.7}, "mean_interband_ε2_from_800_to_2500_nm": 34}, "structure": {"cell": {"a": 9.417, "c": 5.487}, "sites": [["Ba", "2a", 0, 0, 0], ["Pd", "8f", 0.25, 0.25, 0.25], ["Ag", "8i", 0.3514, 0, 0], ["Ag", "8j", 0.2709, 0.5, 0]], "relaxed_in": "r²SCAN", "starting_structure": "a calculated one from the Alexandria database"}, "ground_state": {"method": "r²SCAN", "program": "dft", "energy_above_hull_meV_per_atom": 21, "magnetic_order": "none"}, "notes_on_the_results": {"notes": ["The free electrons' plasma energy is 4.76 eV (4.8 across c and 4.7 along c). The mean ε₁ first rises through zero at 7.16 eV, but with an ε₂ of 2.0 that is too damped to count as a plasmon. With such a loss a zero counts only if its width is under a fifth of its energy, and this one's width is 2.28 eV. The mean ε has no plasmon up to 24 eV.", "Up to 8 eV, the mean ε₂ of the transitions between bands has a local peak of 53 at 0.8 eV. It is already over 1 at 0.3 eV, the lowest energy that is looked at, so no onset is given.", "At 633 nm, depending on the polarisation, it reflects 56% across c and 59% along c, a contrast of 3 points.", "The absorption of a small sphere of it in water has no strong, clear peak between 0.5 and 5 eV, but rises to 104 μm² per μm³ by 5 eV. The sphere's plasmon needs ε₁ near −3.5 and a small ε₂.", "From 7.09 eV to 7.32 eV, ε₁ is negative for one polarisation and positive for another, and that is the widest of several such stretches. But to count as hyperbolic it has to be larger in size than ε₂ in both, and no such range is 0.05 eV wide. Within that stretch it comes nearest at 7.19 eV, where ε is 0.19 + 2.0i across c and −0.20 + 2.1i along c."]}, "run_times": {"this_property": ["r²SCAN single point with independent-particle optics (13 atoms, 256 k-points, 128-point k-mesh for the optics, 214 bands, k·p interpolation between the k-points): 3.0 min on 4 vCPUs (AMD EPYC)."]}}